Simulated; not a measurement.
{"film": "amorphous Na₂Si₂O₅", "guest": "Fe", "method": "Plane-wave PAW DFT in our DFT code, at Γ, in fixed periodic cells with one added atom of the guest. Many starts were proposed by a learned potential, and r²SCAN found every structure here, with a cutoff of 330 eV, coarse grids and a held total spin. Energies are single points at those structures, with a free spin and the program's search for lower electronic states, in r²SCAN, r²SCAN+rVV10 and PBEsol at 570 eV, and in HSE06 and DD-PBE0 at 510 eV. (The cutoffs are smooth, and the program's warnings quote their upper ends, 10% higher.) Another method may prefer another site, spin or path than r²SCAN's. DD-PBE0 is PBE0 with 1/ε∞ of exact exchange, here 0.44. A full shell with a wide gap was tested for a magnetic state only in r²SCAN. There is no spin–orbit coupling, and no thermal or zero-point term. A cell's highest filled and lowest empty Kohn–Sham levels are given where they lie at the guest, shifted for its images, which can put them outside the gap.", "cells": "The film is modelled by 6 periodic cells, with no surface, which were chosen from 8 for a low energy, a wide gap and few dangling bonds. First the learned potential PET-MAD-S 1.6 quenched them from the melt at a median rate of about 70 K/ps, with springs to keep hot anions from pairing. r²SCAN, in an earlier build of our DFT code, then aged each by keeping whichever of over 100 local disturbances lowered it, and r²SCAN+rVV10 relaxed it to zero stress. This record uses 2 of them.", "check_against_measurements": "We found no measured energy of solution or charge level to check these against. Ten ions' bonds in silica, two silicate glasses and As₂Se₃ were a mean of 3.7% from those in X-ray absorption, and mostly too long, which missed our mark of 3%. The measured ions have compensating charges nearby, which these lack, and six are in a glass of another composition.", "known_errors": "Cells scatter by a median 0.14 eV, and in 10 trials another seed's first search moved the stablest energy by a mean of 0.15 eV (each about 6% of a typical one), and at worst by 0.65 eV. In cells four times as large, 9 energies at charge +1 moved by a mean of 0.02 eV (about 1%), 16 at +2 by 0.10 eV (2%), and 10 at higher charges by 0.25 eV (5%), and at worst by 0.53 eV. About a tenth of charged sites have a potential that is centred away from the guest, and can be further off. VASP's r²SCAN, at the same structures, differed from 21 energies of solution by a mean of 0.04 eV (1.5%). A search twice as hard found a site over 0.1 eV lower for 16 of 81 charges, and ended that much higher for 3. Real films have rarer and deeper sites, and other defects, than a few small cells do, and their density may differ.", "film_alone": {"atoms_in_a_cell": {"Na": 24, "O": 60, "Si": 24}, "density_g_per_cm3": 2.49, "r²SCAN_permittivity_at_Γ_as_a_median_of_three_cells": {"static": 5.92, "optical": 2.27}, "gap_at_Γ_eV": {"r²SCAN": 4.28, "r²SCAN+rVV10": 4.16, "PBEsol": 3.69, "HSE06": 5.36, "DD-PBE0": 8.0}}, "definitions": "An energy of solution is that of moving one atom from its own crystal (ferromagnetic bcc Fe, relaxed in each semilocal method on a dense mesh), or from the vacuum, to the lowest site found in a cell. Any electrons go to or from the middle of that method's gap. A real contact sets another Fermi level, and each eV higher adds the charge × 1 eV, so a negative energy needn't mean that the metal dissolves. A charge is the whole cell's, and needn't be the guest's oxidation state. Its images are corrected by Kumagai and Oba's scheme. Charges from −1 to +3 were tried. A learned potential relaxed over 100 starts in a cell, in its voids and its bonds, and at each charge r²SCAN relaxed the lowest few and some others. In cell 1 r²SCAN also started from low sites found there for Ru, Ir, W, Mn and Co. In cell 2 r²SCAN also started from low sites found there for Co, Zn and Mn. The guest replaces no atom, so a slow reaction with the film could end lower. A charge has values only if r²SCAN leaves no loose electron, hole or spin in the film in at least half of the cells, though the film's own bonds may take up or give a pair of electrons. A level under 0 or over the gap lies in a band. Two of the film's atoms count as bonded up to 0.33 Å over their covalent radii's sum, unless both are Si, Ge, B or P and they share two or more N, O or C neighbours. A bond is listed as broken or made only if their distance also changes by over 0.5 Å, and a metal's contacts with metals, Si or Ge aren't listed.", "stablest_charge_at_mid-gap": {"r²SCAN": "+2", "r²SCAN+rVV10": "+2", "PBEsol": "+2", "HSE06": "+2", "DD-PBE0": "+2"}, "its_mean_energy_of_solution_eV": {"from_its_crystal": {"r²SCAN": 0.27, "r²SCAN+rVV10": 0.15, "PBEsol": 1.15}, "from_the_free_atom": {"r²SCAN": -4.36, "r²SCAN+rVV10": -4.74, "PBEsol": -4.51, "HSE06": -4.51, "DD-PBE0": -5.15}}, "references'_moments_μB": {"the_free_atom": 4.0, "an_atom_of_its_crystal": {"r²SCAN": 2.6, "r²SCAN+rVV10": 2.6, "PBEsol": 2.1}}, "mean_charge_levels_over_the_valence_edge_eV": {"r²SCAN": {"+3/+2": 0.84, "+2/0": 3.1, "0/−1": 3.99}, "r²SCAN+rVV10": {"+3/+2": 0.85, "+2/0": 3.08, "0/−1": 3.99}, "PBEsol": {"+3/+2": 0.63, "+2/0": 2.7, "0/−1": 3.49}, "HSE06": {"+3/+2": 1.41, "+2/0": 4.0, "0/−1": 5.04}, "DD-PBE0": {"+3/+2": 3.02, "+2/0": 5.7, "0/−1": 7.11}}, "methods_agree_on": {"the_stablest_charge": true, "the_sign_from_its_crystal": true, "the_sign_from_the_free_atom": true}, "by_charge": {"−1": {"mean_from_its_crystal_eV": {"r²SCAN": 4.04, "r²SCAN+rVV10": 4.05, "PBEsol": 4.51}, "mean_from_the_free_atom_eV": {"r²SCAN": -0.59, "r²SCAN+rVV10": -0.83, "PBEsol": -1.15, "HSE06": 0.48, "DD-PBE0": 1.36}, "r²SCAN_lowest_sites": {"cell 1": {"from_its_crystal_eV": 3.33, "charge_correction_in_that_eV": 0.17, "film's_bonds_changed": {"broken": {"Na–O": 24, "Si–O": 2}, "made": {"Na–O": 20, "Si–O": 1}}, "neighbours_Å": "O 1.90, O 1.96, O 2.26", "guest's_Bader_charge_e": 0.74, "cell's_moment_μB": 3.0, "guest's_Hirshfeld_moment_μB": 2.95, "highest_filled_level": {"over_the_film's_valence_edge_eV": 3.79, "share_on_the_guest": 0.87}, "atoms_within_3.6_Å_of_the_guest_xyz": "O 1.63 -0.02 0.97; O -1.78 -0.10 -0.82; O 0.57 -1.35 -1.72; O -0.41 1.37 2.48; Na 2.22 1.83 -0.26; Si -2.73 -1.13 -0.06; Si 1.11 -2.60 -0.91; O -1.99 -1.88 1.19; Si 2.96 -0.83 0.42; Na 0.50 -0.70 3.09; Na -1.90 2.29 -1.32; Na 1.97 0.11 -2.64; O 2.37 -2.40 0.14; O -0.12 -3.37 -0.15; Si -0.94 -3.16 1.28; Na -1.47 -1.91 -2.66"}, "cell 2": {"from_its_crystal_eV": 4.74, "charge_correction_in_that_eV": 0.25, "film's_bonds_changed": {"broken": {"Na–O": 15, "Si–O": 1}, "made": {"Na–O": 14, "Si–O": 1}}, "neighbours_Å": "O 2.13, O 2.17, O 2.22, Si 2.33, O 2.49, Na 2.63, Na 2.81, Na 3.00", "guest's_Bader_charge_e": 0.56, "cell's_moment_μB": 3.0, "guest's_Hirshfeld_moment_μB": 2.87, "highest_filled_level": {"over_the_film's_valence_edge_eV": 4.07, "share_on_the_guest": 0.77}, "atoms_within_3.6_Å_of_the_guest_xyz": "O 1.57 -0.47 1.36; O -0.90 1.51 1.28; O -2.04 -0.59 0.62; Si 1.20 -0.10 -1.99; O 0.01 -2.47 0.27; Na -1.86 -1.05 -1.53; Si 1.20 -2.03 1.22; Na 1.91 1.97 0.62; Na -0.91 2.05 -2.00; Si -2.36 0.48 1.79; Na 0.61 0.89 3.07; O 0.68 0.74 -3.27; Na -1.43 -2.22 2.23; O 1.59 -1.66 -2.67; O 2.92 0.51 -1.93; Si -1.88 2.86 1.03"}}}, "0": {"mean_from_its_crystal_eV": {"r²SCAN": 2.19, "r²SCAN+rVV10": 2.14, "PBEsol": 2.86}, "mean_from_the_free_atom_eV": {"r²SCAN": -2.44, "r²SCAN+rVV10": -2.74, "PBEsol": -2.79, "HSE06": -1.88, "DD-PBE0": -1.75}, "r²SCAN_lowest_sites": {"cell 1": {"from_its_crystal_eV": 1.54, "film's_bonds_changed": {"broken": {"Na–O": 38, "Si–O": 1}, "made": {"Na–O": 37}}, "neighbours_Å": "O 1.95, O 1.96, O 2.00, Si 2.39", "guest's_Bader_charge_e": 1.14, "cell's_moment_μB": 4.0, "guest's_Hirshfeld_moment_μB": 3.56, "highest_filled_level": {"over_the_film's_valence_edge_eV": 2.51, "share_on_the_guest": 0.81}, "lowest_empty_level": {"over_the_film's_valence_edge_eV": 4.05, "share_on_the_guest": 0.76}, "atoms_within_3.6_Å_of_the_guest_xyz": "O 0.98 0.71 -1.52; O -0.67 1.66 0.80; O -1.83 -0.80 0.14; Si 0.67 -1.64 1.60; O -1.13 -0.29 -2.64; Si 0.11 0.74 -2.90; Si -1.67 1.77 2.07; O -0.19 -1.22 2.98; Na 1.13 2.34 2.03; Na -0.61 3.23 -0.85; Si -2.83 -1.88 -0.35; O 0.06 -3.18 1.34; O -2.36 0.31 2.51; Na 3.33 -0.32 1.26"}, "cell 2": {"from_its_crystal_eV": 2.83, "film's_bonds_changed": {"broken": {"Na–O": 6, "Si–O": 2}, "made": {"Na–O": 5, "Si–O": 1}}, "neighbours_Å": "O 1.96, O 1.98, O 2.23, O 2.27, Si 2.47, Na 2.86", "guest's_Bader_charge_e": 1.18, "cell's_moment_μB": 4.0, "guest's_Hirshfeld_moment_μB": 3.48, "highest_filled_level": {"over_the_film's_valence_edge_eV": 2.94, "share_on_the_guest": 0.28}, "atoms_within_3.6_Å_of_the_guest_xyz": "O -1.03 1.41 -0.90; O 1.20 -1.57 -0.18; O -0.44 0.43 2.14; O -1.91 -1.18 -0.33; Si 1.70 1.74 -0.45; Na 2.03 -0.57 1.94; Na -2.87 0.81 0.38; Si -0.85 2.88 -0.30; Si 1.80 -1.82 -1.65; Na -0.54 -3.06 -0.17; O 0.77 -1.12 -2.83; O 0.73 3.06 0.21; O 1.78 2.01 -2.04; Na -0.22 1.52 -3.01; Si -2.54 -1.41 -1.78; Si -0.70 -0.33 3.50"}}}, "+1": {"mean_from_its_crystal_eV": {"r²SCAN": 1.54, "r²SCAN+rVV10": 1.45, "PBEsol": 2.24}, "mean_from_the_free_atom_eV": {"r²SCAN": -3.08, "r²SCAN+rVV10": -3.43, "PBEsol": -3.42, "HSE06": -2.67, "DD-PBE0": -2.65}, "r²SCAN_lowest_sites": {"cell 1": {"from_its_crystal_eV": 1.6, "charge_correction_in_that_eV": 0.29, "film's_bonds_changed": {"broken": {"Na–O": 4}, "made": {"Na–O": 4}}, "neighbours_Å": "O 1.81, O 1.83", "guest's_Bader_charge_e": 0.71, "cell's_moment_μB": 3.0, "guest's_Hirshfeld_moment_μB": 2.92, "highest_filled_level": {"over_the_film's_valence_edge_eV": 1.54, "share_on_the_guest": 0.89}, "atoms_within_3.6_Å_of_the_guest_xyz": "O -0.46 -0.55 1.66; O 0.56 0.05 -1.74; Si -0.12 -1.14 -2.64; Na 2.68 -0.59 -0.93; Na 1.71 -2.03 1.84; O -1.82 -0.91 -2.56; Si -0.30 -0.34 3.24; Na -1.48 -2.72 1.13; O 0.02 3.11 -1.13; O 2.55 2.47 -0.61"}, "cell 2": {"from_its_crystal_eV": 1.49, "charge_correction_in_that_eV": 0.24, "film's_bonds_changed": {"broken": {"Na–O": 5}, "made": {"Na–O": 5}}, "neighbours_Å": "O 1.86, O 2.01, O 2.08, Na 3.33", "guest's_Bader_charge_e": 0.79, "cell's_moment_μB": 3.0, "guest's_Hirshfeld_moment_μB": 2.98, "highest_filled_level": {"over_the_film's_valence_edge_eV": 2.58, "share_on_the_guest": 0.86}, "atoms_within_3.6_Å_of_the_guest_xyz": "O 1.33 1.27 0.31; O -1.86 -0.56 -0.49; O 0.54 -1.97 -0.37; Si -2.81 0.71 -0.49; Na -0.20 2.63 -1.42; Na 2.50 -1.74 0.53; Si 0.68 -2.45 -1.88; O 0.74 -1.10 -2.90; O -2.63 1.58 0.91; Si 2.87 1.46 -0.16; Na -1.64 -2.81 -0.12; Na -1.24 0.46 3.06; O -2.46 1.76 -1.69; O 3.50 0.00 -0.67"}}}, "+2": {"mean_from_its_crystal_eV": {"r²SCAN": 0.27, "r²SCAN+rVV10": 0.15, "PBEsol": 1.15}, "mean_from_the_free_atom_eV": {"r²SCAN": -4.36, "r²SCAN+rVV10": -4.74, "PBEsol": -4.51, "HSE06": -4.51, "DD-PBE0": -5.15}, "r²SCAN_lowest_sites": {"cell 1": {"from_its_crystal_eV": 0.29, "charge_correction_in_that_eV": 0.95, "film's_bonds_changed": {"broken": {"Na–O": 21, "Si–O": 1}, "made": {"Na–O": 20, "Si–O": 1}}, "neighbours_Å": "O 1.97, O 2.01, O 2.02, O 2.07, Na 3.09", "guest's_Bader_charge_e": 1.4, "cell's_moment_μB": 4.0, "guest's_Hirshfeld_moment_μB": 3.62, "highest_filled_level": {"over_the_film's_valence_edge_eV": 0.86, "share_on_the_guest": 0.86}, "lowest_empty_level": {"over_the_film's_valence_edge_eV": 2.96, "share_on_the_guest": 0.87}, "atoms_within_3.6_Å_of_the_guest_xyz": "O -0.32 1.89 -0.45; O 1.96 0.44 0.00; O -2.01 -0.11 -0.19; O 0.01 -2.04 0.36; Si -2.71 0.34 1.19; Si 0.10 2.44 -1.89; Na 0.59 0.65 2.96; O -1.78 0.51 2.48; Si 2.50 1.83 -0.62; Na 1.53 -2.53 -1.21; Na -2.13 -2.33 -0.68; O 1.74 2.13 -2.10; Si 0.08 -3.14 1.51; O -0.65 1.55 -3.10"}, "cell 2": {"from_its_crystal_eV": 0.25, "charge_correction_in_that_eV": 0.89, "film's_bonds_changed": {"broken": {"Na–O": 30, "Si–O": 1}, "made": {"Na–O": 30, "Si–O": 1}}, "neighbours_Å": "O 1.95, O 1.99, O 1.99, O 2.02", "guest's_Bader_charge_e": 1.4, "cell's_moment_μB": 4.0, "guest's_Hirshfeld_moment_μB": 3.59, "highest_filled_level": {"over_the_film's_valence_edge_eV": 1.42, "share_on_the_guest": 0.86}, "lowest_empty_level": {"over_the_film's_valence_edge_eV": 2.94, "share_on_the_guest": 0.78}, "atoms_within_3.6_Å_of_the_guest_xyz": "O 0.45 1.71 0.83; O 1.30 -1.10 1.03; O 0.37 -0.39 -1.92; O -2.01 0.03 -0.20; Si 1.59 2.52 0.05; Na -1.91 -2.30 0.42; Si -0.05 -1.86 -2.45; Na -0.74 1.69 -2.66; O -0.68 -2.86 -1.39; O 1.23 2.63 -1.57; Si 1.32 -1.74 2.49; Na -2.40 0.37 2.30; Na 3.42 -0.05 0.70; Si -3.30 0.40 -1.06; Na 1.95 -2.85 -0.64"}}}, "+3": {"mean_from_its_crystal_eV": {"r²SCAN": 1.57, "r²SCAN+rVV10": 1.38, "PBEsol": 2.36}, "mean_from_the_free_atom_eV": {"r²SCAN": -3.06, "r²SCAN+rVV10": -3.51, "PBEsol": -3.29, "HSE06": -3.25, "DD-PBE0": -4.17}, "r²SCAN_lowest_sites": {"cell 1": {"from_its_crystal_eV": 1.89, "charge_correction_in_that_eV": 2.22, "film's_bonds_changed": {"broken": {"Na–O": 23, "Si–O": 1}, "made": {"Na–O": 22, "Si–O": 1}}, "neighbours_Å": "O 1.91, O 1.99, O 2.02, O 2.03, O 2.10", "guest's_Bader_charge_e": 1.86, "cell's_moment_μB": 5.0, "guest's_Hirshfeld_moment_μB": 4.13, "highest_filled_level": {"over_the_film's_valence_edge_eV": -1.41, "share_on_the_guest": 0.26}, "lowest_empty_level": {"over_the_film's_valence_edge_eV": 0.28, "share_on_the_guest": 0.86}, "atoms_within_3.6_Å_of_the_guest_xyz": "O -0.27 1.73 -0.77; O 1.95 0.41 -0.07; O 0.16 -2.01 0.11; O -1.17 0.31 1.62; O -1.94 -0.26 -0.76; Si -2.52 0.18 0.68; Na 0.95 0.56 2.89; Si 0.28 2.31 -2.16; Si 2.64 1.71 -0.79; Na -1.94 -2.52 -1.09; Si 0.27 -3.13 1.27; Na 1.68 -2.64 -1.46; O 1.90 1.96 -2.28"}, "cell 2": {"from_its_crystal_eV": 1.25, "charge_correction_in_that_eV": 2.04, "film's_bonds_changed": {"broken": {"Na–O": 30, "Si–O": 1}, "made": {"Na–O": 33, "Si–O": 1}}, "neighbours_Å": "O 1.91, O 1.93, O 1.94, O 1.99, O 2.16", "guest's_Bader_charge_e": 1.88, "cell's_moment_μB": 5.0, "guest's_Hirshfeld_moment_μB": 4.12, "lowest_empty_level": {"over_the_film's_valence_edge_eV": 0.52, "share_on_the_guest": 0.86}, "atoms_within_3.6_Å_of_the_guest_xyz": "O 0.49 1.73 0.64; O -1.92 0.22 0.01; O 1.21 -0.84 1.25; O 0.58 0.15 -1.89; O -0.33 -1.95 -0.88; Si 0.17 -1.38 -2.28; Na -2.23 -2.19 0.44; Si 1.68 2.67 0.11; Na 1.98 -2.66 -0.41; Na -0.67 2.03 -2.60; Si 1.35 -1.54 2.69; Si -3.22 0.60 -0.86; Na -2.38 0.55 2.50; Na 3.46 0.13 0.91; O 1.46 2.89 -1.51"}}}}, "run_times": ["the guest's starting places, by geometry alone, 2 runs: 12 s each on 4 vCPUs (AMD EPYC 9755).", "relaxations with a learned potential, and not DFT, 20 runs (109 atoms): 8 to 39 s each on one shared H100.", "relaxations at each charge, in r²SCAN at the searches' cutoff, in our DFT code, 2 runs (109 atoms): 314 to 418 s each on one H100.", "relaxations at each charge, in r²SCAN at the searches' cutoff, in our DFT code, 10 runs (109 atoms): 744 to 3,291 s each on 4 vCPUs (AMD EPYC 9755).", "relaxations of the film with the guest taken out, in r²SCAN at the searches' cutoff, in our DFT code, 8 runs (108 atoms): 247 to 1,190 s each on 4 vCPUs (AMD EPYC 9755).", "single points in r²SCAN, with the search for lower states, in our DFT code, 8 runs (108 atoms): 59 to 450 s each on 8 vCPUs (AMD EPYC 9755).", "single points in r²SCAN, then r²SCAN+rVV10, then PBEsol, with the search for lower states, in our DFT code, 12 runs (108 to 109 atoms): 43 to 616 s each on 8 vCPUs (AMD EPYC, AMD EPYC 9755).", "single points in HSE06, then DD-PBE0, with the search for lower states, in our DFT code, 2 runs (108 atoms): 13 to 14 s each on one H200.", "single points in HSE06, then DD-PBE0, with the search for lower states, in our DFT code, 10 runs (109 atoms): 29 to 59 s each on one H100.", "the free atom in r²SCAN, in our DFT code (1 atoms): 56 s on 8 vCPUs (AMD EPYC).", "the free atom in r²SCAN+rVV10, in our DFT code (1 atoms): 90 s on 8 vCPUs (AMD EPYC).", "the free atom in PBEsol, in our DFT code (1 atoms): 75 s on 8 vCPUs (AMD EPYC).", "the free atom in HSE06, in our DFT code (1 atoms): 60 s on 8 vCPUs (AMD EPYC).", "the free atom in DD-PBE0, in our DFT code (1 atoms): 331 s on 8 vCPUs (AMD EPYC 9755).", "the guest's own crystal, relaxed in r²SCAN, in our DFT code (1 atoms): 8 s on 8 vCPUs (AMD EPYC).", "the guest's own crystal, relaxed in r²SCAN+rVV10, in our DFT code (1 atoms): 10 s on 8 vCPUs (AMD EPYC).", "the guest's own crystal, relaxed in PBEsol, in our DFT code (1 atoms): 7 s on 8 vCPUs (AMD EPYC)."]}